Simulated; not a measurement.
{"formula": "Ca2Pd3P", "space_group": "R-3m", "property": "plasma frequency and Fermi velocity", "method": {"name": "r²SCAN", "program": "The DFT code and BoltzTraP2 26.3.1", "known_error": "In our tests on 28 metals, its plasma frequencies missed the measured ones by 13% in the median and were mostly too high, most of all in the magnets Fe and FeSn, at 1.7 and 2.6 times the measured."}, "notes": ["BoltzTraP2 interpolated the bands from 231 irreducible k-points. The sums over the Fermi surface are at 300 K, without spin–orbit coupling. The plasma frequency is Drude's, unscreened. All electrons are taken to have one mean free path λ, which isn't calculated. Correlations that make electrons heavier are left out."], "structure": {"cell": {"a": 5.522, "c": 12.219}, "sites": [["Ca", "6c", 0, 0, 0.373], ["Pd", "9d", 0.5, 0, 0.5], ["P", "3a", 0, 0, 0]], "relaxed_in": "r²SCAN", "starting_structure": "a calculated one from the Alexandria database"}, "values": {"plasma_frequency_eV": 4.68, "rms_fermi_velocity_1e5_m_per_s": 5.9, "resistivity_times_mean_free_path_1e-16_ohm_m2": 14.5, "lowest_plasma_frequency_eV": 3.99, "highest_plasma_frequency_eV": 5.83, "resistivity_times_mean_free_path_along_best_axis_1e-16_ohm_m2": 10.5, "resistivity_times_mean_free_path_along_worst_axis_1e-16_ohm_m2": 17.9}, "ground_state": {"method": "r²SCAN", "program": "dft", "energy_above_hull_meV_per_atom": 114, "magnetic_order": "none"}, "notes_on_the_results": {"notes": ["The plasma frequency is 3.99 eV in the ab plane and 5.83 along c, with a root mean square of 4.68. On their own k-mesh, these sums have 0.43 states per eV and atom at the Fermi level.", "The resistivity times λ is 17.9 × 10⁻¹⁶ Ω m² in the ab plane and 10.5 along c, with a harmonic mean of 14.5."]}, "run_times": {"this_property": ["r²SCAN single point with band energies, 2 runs (6 atoms, 484 k-points): 12 s (bands at 85 k-points) and 19 s (bands at 231 k-points) on 4 vCPUs (Intel Xeon).", "r²SCAN single point with band energies (6 atoms, 484 k-points, bands at 320 k-points): 6 s on 16 vCPUs (AMD EPYC).", "BoltzTraP2, band interpolation and Boltzmann transport, 2 runs (6 atoms, 4 bands): 7 s (85 irreducible k-points) and 8 s (231 irreducible k-points) on 4 vCPUs (AMD EPYC).", "Together these used 4.7 vCPU-minutes."]}}